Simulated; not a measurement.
{"formula": "CaHgI4", "space_group": "P2/m", "property": "effective masses", "method": {"name": "r²SCAN+rVV10 without spin–orbit coupling or phonons, as the bare bands' conductivity masses, averaged over each edge's carriers at 300 K", "program": "The DFT code and BoltzTraP2 26.3.1", "known_error": "In our tests against HSE06 with spin–orbit coupling, r²SCAN's mean masses were 8% off for the electrons of 12 semiconductors and 13% off for the holes of nine, which were mostly too light."}, "notes": ["The layers lie in the bc plane.", "A carrier's mass is the harmonic mean over directions.", "The distance to the next band is the least at one k-point, among the states within 0.1 eV of the edge.", "Spin–orbit coupling on its heavy atoms can change the masses markedly.", "Coordinates of k are in the reciprocal axes of the conventional cell.", "The remaining notes are on the crystal's structure and ground state.", "The gap of a halide in r²SCAN+rVV10 is typically 25 to 35% too narrow, by our tests.", "With spin–orbit coupling a gap in r²SCAN+rVV10 is usually too narrow, so it needn't be nearer the real one than the gap without."], "structure": {"cell": {"a": 6.954, "b": 4.346, "c": 7.579, "beta": 90.94}, "sites": [["Ca", "1a", 0, 0, 0], ["Hg", "1f", 0, 0.5, 0.5], ["I", "2m", 0.2494, 0, 0.6585], ["I", "2n", 0.2618, 0.5, 0.1709]], "relaxed_in": "r²SCAN+rVV10", "starting_structure": "a calculated one from the Alexandria database"}, "values": {"electron_mass_mₑ": 0.64, "electron_masses_by_direction_mₑ": {"at 8° from c": 0.37, "along b": 0.59, "at 8° from the normal to the bc plane": 3.9}, "electron_mass_within_layers_mₑ": 0.46, "electron_density_of_states_mass_mₑ": 1.1, "effective_density_of_conduction_states_at_300_K_per_cm3": 2.7e+19, "conduction_bottom_at": "zone-boundary point k = (0.5, 0.5, −0.5)", "distance_to_the_next_conduction_band_eV": 2.86, "hole_mass_mₑ": 1.3, "hole_masses_by_direction_mₑ": {"along b": 0.61, "at 22° from the normal to the bc plane": 2.1, "at 20° from [10−1]": 3.4}, "hole_mass_within_layers_mₑ": 1.0, "hole_density_of_states_mass_mₑ": 1.8, "effective_density_of_valence_states_at_300_K_per_cm3": 6.2e+19, "valence_top_at": "zone-boundary point k = (0, 0, 0.5)", "distance_to_the_next_valence_band_eV": 0.04}, "ground_state": {"method": "r²SCAN+rVV10", "program": "dft", "energy_above_hull_meV_per_atom": 35, "magnetic_order": "none"}, "run_times": {"this_property": ["r²SCAN+rVV10 single point with band energies, 2 runs (6 atoms, 48 k-points): 22 s (bands at 70 k-points) and 24 s (bands at 72 k-points) on 4 vCPUs (Intel Xeon).", "r²SCAN+rVV10 single point with band energies, 4 runs (6 atoms, 48 k-points): from 8 s (bands at 294 k-points) to 12 s (bands at 255 k-points) on 16 vCPUs (Intel Xeon), summing to 39 s.", "BoltzTraP2, band interpolation and Boltzmann transport (6 atoms, 6 bands, 651 irreducible k-points): 23 s on 4 vCPUs (AMD EPYC).", "Together these used 15 vCPU-minutes."]}}